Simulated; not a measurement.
{"formula": "Co2MnGe", "space_group": "P4/mmm", "property": "magnetic ground state among collinear orders", "method": {"name": "r²SCAN", "program": "dft", "known_error": "On metals of V to Ni other than oxides and halides in our tests, it told rightly whether a magnet has a net moment or is an antiferromagnet in 82 of 96, made strong magnets' net moments 14% too large on average, and gave moments to 13 of 22 that have no magnetic order. Its competing phases and elements may have used any of our builds. Put on one zero, their energies agreed within 0.13 meV per atom in nine of ten, but about one magnetic run in fifty ended in another state."}, "notes": ["The moments are spins alone, and a site's is that within a sphere whose radius is about 0.4 of its atom's shortest bond.", "The polarisation is averaged over about 0.1 eV.", "r²SCAN puts the magnetic metals Cr, Fe and Co too low in energy beside many of their compounds, so one that has been made can seem unstable, most of all where that element is among its competing phases.", "r²SCAN can give a metal moments that are too large, or that the real one lacks, and can choose the wrong order."], "caution": "Some of these results are doubtful; see the notes after them.", "structure": {"cell": {"a": 3.955, "c": 2.965}, "sites": [["Co", "2e", 0, 0.5, 0.5], ["Mn", "1a", 0, 0, 0], ["Ge", "1c", 0.5, 0.5, 0]], "relaxed_in": "r²SCAN", "starting_structure": "a calculated one from the Open Quantum Materials Database"}, "values": {"magnetic_order": "ferromagnetic", "kind_of_order_is_decided_in_this_method": true, "net_moment_μB_per_formula_unit": 5.0, "magnetisation_T": 1.26, "site_moments_μB": {"Co": 1.05, "Mn": 3.17, "Ge": -0.06}, "spin_polarisation_at_fermi_level_percent": 100, "whole_band_gap_of_the_insulating_spin_eV": 1.24, "list_of_orders": [{"order": "parallel spins", "energy_meV_per_magnetic_atom": 0}, {"order": "spins opposed in 1/4 of the Co–Mn pairs at 2.47 Å, half of the Co–Co pairs at 2.80 Å and none at 2.96 Å", "energy_meV_per_magnetic_atom": 100}, {"order": "spins opposed in 1/4 of the Co–Mn pairs at 2.47 Å, 1/4 of the Co–Co pairs at 2.80 Å and half at 2.96 Å", "energy_meV_per_magnetic_atom": 131}]}, "measured": ["Measured on MnCo2Ge (Fm-3m): ordered moment 0.93 μB (for Co, XMCD).", "Measured on Co2MnGe (L21, Fm-3m): ordered moment 3.6 μB (for Mn).", "Measured on MnCo2Ge (Fm-3m): ordered moment 3.25 μB (for Mn, XMCD).", "Measured on Co2MnGe (Fm-3m): saturation magnetisation 1.307 T (bulk).", "Measured on MnCo2Ge (Fm-3m): saturation moment per atom 1.267 μB (5 K, SQUID magnetometry).", "Measured on Co2MnGe (Fm-3m): saturation moment per atom 1.278 μB (saturation magnetisation).", "Measured on Co2MnGe (phase not stated): saturation moment per atom 1.25 μB (5 K, SQUID magnetometry)."], "ground_state": {"method": "r²SCAN", "program": "dft", "energy_above_hull_meV_per_atom": 72}, "notes_on_the_results": {"notes": ["By their coarse meshes of k-points, the list's energies can be several meV off.", "The crystal lies 72 meV per atom above another structure of this formula, one from the Materials Project in space group Fm-3m.", "This is the lowest state found from ten collinear starts. The list's distances and energies, per Co or Mn atom, are from rougher runs with fewer k-points, on the structure relaxed from parallel spins. With the two compared states relaxed and with the full k-points, the best other state lies 80 meV per Co or Mn atom higher. The list leaves out further states, from +168 up.", "It is a half-metal, with its gap in the minority spin."]}}